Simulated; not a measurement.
{"formula": "MgTiO3", "space_group": "R-3", "property": "point defect", "of": {"defect": "interstitial Ti"}, "method": {"name": "HSE06 supercell at one k-point, with the atoms held where r²SCAN left them after a search in PBEsol, and corrected for its size", "program": "VASP 6.6.1, with our DFT code for the band gap and the permittivities, and pydefect 0.10.1 for the correction", "known_error": "This sort of defect wasn't checked systematically, but donors' levels deeper than 0.1 eV were 0.3 eV from measured ones on average, and anion vacancies' 0.5 eV."}, "notes": ["Charges from +4 to 0 were calculated, in a supercell of 80 atoms whose images lie 10.1 Å apart. There, at one mean-value k-point, away from Γ, VASP relaxed eleven defect structures with PBEsol, and then, with r²SCAN, the best at each charge that the defect held. A relaxation stops, often at its first step in the second functional, once it is predicted to gain under 4 meV more in the first or 8 meV in the second, and that gain is counted. One that runs out of steps may have up to 50 meV left. The size correction (after Kumagai and Oba) uses a static permittivity of 12 to 21 by axis.", "Each charge's spin was chosen in PBEsol, at a k-point that splits degenerate levels, so a higher one may be the true one. Only its likeliest places were calculated, so a lower one may have been missed. Only the nearest neighbours are listed, so longer bonds may be left out.", "In such a compound of Ti, HSE06's gap may be too wide as well as too narrow, and the levels' depths err with it.", "The remaining notes are on the crystal's structure and ground state.", "In a wide-gap oxide of Ti, V, Nb, Ta, Mo or W, the gap in r²SCAN is typically 0 to 15% below the measured edge of absorption, by our tests."], "caution": "Some of these results are doubtful; see the notes after them.", "values": {"host_band_gap_eV": 5.31, "stable_charges": null, "transition_levels": [{"charges": "+4/+3", "above_valence_band_eV": 2.66, "below_conduction_band_eV": 2.65}, {"charges": "+3/+1", "above_valence_band_eV": null, "below_conduction_band_eV": null}, {"charges": "+1/0", "above_valence_band_eV": 4.54, "below_conduction_band_eV": 0.77}]}, "structure": {"cell": {"a": 5.054, "c": 13.879}, "sites": [["Mg", "6c", 0, 0, 0.1454], ["Ti", "6c", 0, 0, 0.356], ["O", "18f", 0.0177, 0.3717, 0.92]], "relaxed_in": "r²SCAN", "starting_structure": "a measured one from the Crystallography Open Database"}, "ground_state": {"method": "r²SCAN", "program": "our DFT code", "energy_above_hull_meV_per_atom": 0, "magnetic_order": "none"}, "notes_on_the_results": {"notes": ["VASP then ran HSE06 on five of the defect's structures and on the perfect cell, with the atoms held. Those are the states that were stable in r²SCAN or might become so, and the hybrid hasn't tested any other charge. The valence-band top is the perfect cell's highest level, moved by r²SCAN's step from its k-point to the true top, and the gap of 5.3 eV is HSE06's by our DFT code.", "At a charge of +2 it was run only without spin, between two states that have spin. So a lower state there may have been missed, and the level that skips it isn't settled.", "As the Fermi level rises through the gap, the defect's charge seems to go from +4 to +3, then +1, then 0. (+4/+3) lies 2.66 eV above the valence-band top and 2.65 eV below the conduction-band bottom. (+3/+1) isn't settled, and came out 4.11 eV above the valence-band top and 1.20 eV below the conduction-band bottom. It takes more than one electron at once (negative U), and there the charge +2 lies 0.15 eV higher. (+1/0) lies 4.54 eV above the valence-band top and 0.77 eV below the conduction-band bottom. No negative state was found to be stable in the gap.", "Counting from the valence-band top, the study from r²SCAN's energies, in the same gap, has (+4/+3) at 2.82 eV; (+3/+2) at 3.76 eV; (+2/+1) at 4.11 eV; (+1/0) at 4.97 eV. Not all of that study's levels are settled.", "At a charge of +4, it has 6 O at 1.95 Å. At a charge of +3, with one unpaired electron and 85% of the atoms' spin on one Ti, it has 6 O at 2.00 Å. At a charge of +1, with one unpaired electron and 56% of the atoms' spin on three Ti, it has 6 O at 2.02 Å and 2 Mg at 2.44 Å. At a charge of 0, with two unpaired electrons and 62% of the atoms' spin on three Ti, it has 6 O at 2.05 Å and 2 Mg at 2.43 Å.", "At a charge of 0, HSE06 leaves a force of 1.3 eV/Å, net of any in the perfect cell, on an atom, so that state might gain up to some tenths of an eV by relaxing.", "Where Ti has a partly filled d or f shell, its levels are less sure, since its structures and spins are r²SCAN's, and a hybrid too can misplace such a shell. No run was made at a negative charge, since the search stops where PBEsol shows no level of the defect's own for more electrons, so such a state isn't ruled out."]}, "run_times": {"this_property": ["Our DFT code, r²SCAN single point (10 atoms, 98 k-points): 4 s on 4 vCPUs (AMD EPYC).", "Our DFT code, HSE06 single point with band energies (10 atoms, 4×4×4 k-mesh, bands at 4 k-points): 26 s on 16 vCPUs (AMD EPYC).", "Our DFT code, r²SCAN single point with band energies (10 atoms, 6×6×6 k-mesh, bands at 4 k-points): 7 s on 4 vCPUs (AMD EPYC).", "Our DFT code, r²SCAN DFPT Γ-point phonons, permittivity and Born charges with their ground state (10 atoms, 98 k-points, 98-point k-mesh for the density and further k-points of its own for the field's response): 7 s on 16 vCPUs (AMD EPYC).", "pydefect, finite-size charge corrections, 16 runs: 1 to 3 s each on 4 vCPUs, summing to 37 s.", "Its runs, timed or not, include those on the perfect crystal, and the semilocal search for the defect's structures."]}}